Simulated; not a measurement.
{"formula": "KInSe2", "space_group": "C2/c", "property": "relaxed structure and ground state", "method": {"name": "optB88-vdW", "program": "VASP 6.6.1", "in_general": "The crystal is relaxed with density functional theory in VASP, a plane-wave PAW code, using optB88-vdW, a nonlocal van der Waals functional, with spin. DFT starts from a learned potential's guess (PET-MAD or PET-OMat) where that lies near the starting structure, and from the starting structure too where the guess goes far. A few collinear magnetic orders are tried wherever a moment survives, and the relaxation keeps the starting symmetry unless such an order lowers it. All this is at 0 K, for perfectly ordered crystals, without zero-point energy, spin–orbit coupling or a Hubbard U. VASP gives the energies, forces and stresses, and our own optimiser moves the atoms and the cell, with the stress corrected for the finite cutoff."}, "values": {"volume_Å3_per_atom": 32.03, "density_g_per_cm3": 4.04, "formation_energy_eV_per_atom": -0.944, "band_gap_eV": 1.37, "least_direct_gap_eV": 1.37, "magnetic_order": "none"}, "structure": {"cell": {"a": 11.542, "b": 11.525, "c": 15.643, "beta": 99.86}, "sites": [["K", "8f", 0.0211, 0.1729, 0.3859], ["K", "8f", 0.212, 0.4445, 0.1228], ["In", "8f", 0.1018, 0.1904, 0.6521], ["In", "8f", 0.1449, 0.4391, 0.8448], ["Se", "4e", 0, 0.4157, 0.25], ["Se", "4e", 0, 0.9465, 0.25], ["Se", "8f", 0.029, 0.3337, 0.9515], ["Se", "8f", 0.188, 0.0463, 0.5497], ["Se", "8f", 0.2354, 0.1898, 0.2484]], "relaxed_in": "optB88-vdW", "starting_structure": "a measured one from the Crystallography Open Database", "before_relaxation": {"space_group": "C2/c", "cell": {"a": 11.414, "b": 11.41, "c": 15.586, "beta": 100.6}, "sites": [["K", "8f", 0.0329, 0.1867, 0.3866], ["K", "8f", 0.2174, 0.4385, 0.1175], ["In", "8f", 0.1005, 0.1884, 0.656], ["In", "8f", 0.1477, 0.4368, 0.8438], ["Se", "4e", 0, 0.425, 0.25], ["Se", "4e", 0, 0.9499, 0.25], ["Se", "8f", 0.0493, 0.3126, 0.9466], ["Se", "8f", 0.2007, 0.0619, 0.5547], ["Se", "8f", 0.2372, 0.1881, 0.2497]]}}, "measured": ["Measured at an unlisted temperature: a = 11.414 Å, b = 11.410 Å, c = 15.586 Å and β = 100.60° (Hua Hsueh Hsueh Pao 58, 1005, 2000; COD 1526917). The relaxed volume is 2.8% larger. In the measured cell, the relaxed fractional coordinates put the farthest atom 0.35 Å from its measured place."], "notes_on_the_results": {"notes": ["Relaxed KInSe₂: space group C2/c, 32 atoms in the primitive cell, 32.03 Å³ per atom, 4.04 g/cm³", "Neighbours: K1 has 7 Se at 3.27 to 3.75 Å. K2 has 7 Se at 3.33 to 3.81 Å. In1 and In2 have 4 Se at 2.61 to 2.64 Å [InSe₄ tetrahedron, angles 102 to 118°]. Se1, Se2 and Se5 have 2 In at 2.61 to 2.64 Å (101 to 106° apart) and 4 K at 3.33 to 3.57 Å. Se3 and Se4 have 2 In at 2.61 to 2.62 Å (102 to 103° apart) and 3 K (2 at 3.27 to 3.37 and 1 at 3.75 to 3.81 Å). The shortest K–In distance is 3.92 Å.", "Formation energy: −0.944 eV per atom, from bcc K (space group Im-3m), tetragonal In (space group I4/mmm) and trigonal Se (space group P3_121).", "Magnetism: no moments survive from a start with parallel spins.", "Band gap (optB88-vdW): 1.37 eV, direct, at Γ."]}, "run_times": {"this_calculation": ["The learned potential PET-MAD, first guess at the structure, which DFT may not use (32 atoms): 15 s on 4 vCPUs (AMD EPYC).", "VASP, optB88-vdW single point, 2 runs (32 atoms): 3.2 min (9 k-points, spin-polarised, light settings) and 14 min (24 k-points) on 32 vCPUs (Intel Xeon).", "The learned potential PET-OMat, finite-difference Hessian to precondition DFT's relaxation (32 atoms): 12 s on 4 vCPUs (AMD EPYC).", "VASP, optB88-vdW relaxation (32 atoms, 9 k-points, 10 steps): 41 min on 32 vCPUs (AMD EPYC).", "VASP, optB88-vdW single point with band energies (32 atoms, 12 k-points, bands at 42 k-points): 19 min on 32 vCPUs (Intel Xeon).", "Together these used 42 vCPU-hours."]}}